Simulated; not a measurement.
{"formula": "KAmHfZrO6", "space_group": "Cm", "property": "magnetic ground state among collinear orders", "method": {"name": "r²SCAN", "program": "dft", "known_error": "On compounds of Ce, Yb and the actinides in our tests, it told rightly whether a magnet has a net moment or is an antiferromagnet in 29 of 41, and gave moments to 30 of 43 that have no magnetic order."}, "notes": ["The moments are spins alone, and a site's is that within a sphere whose radius is about 0.4 of its atom's shortest bond.", "The values with spin–orbit coupling rest on a further run, with no atom moved and the spins started along c. All the others leave it out.", "Nearly all the compounds of Am from which the hull is built are copies of like elements' compounds, so a missing competing phase is likelier than usual.", "A partly filled 5f shell has several states in r²SCAN, and a calculation can end in one that is up to 0.1 eV per atom above the lowest, with another gap and another ranking of the magnetic orders. An order of the 5f electrons can distort a crystal far more here than it really does: in our tests it strained a cubic one by 3.5%. In our tests against measurement, r²SCAN bound trivalent americium too weakly, by about 0.8 eV for each Am atom, and tetravalent by 0.4. So it can make americium divalent where it really isn't.", "The moments on americium are the spins alone, without the orbital moment. In trivalent americium, the usual kind, the orbital moment cancels the spin, so americium may really have no moment.", "r²SCAN puts the filled 5f levels of americium too high and the empty ones too low, so the real gap may be much wider than r²SCAN's, as it was by 1.5 to 2 eV in our tests of three dioxides.", "The ground state's two gaps alone don't show whether spin–orbit coupling has inverted the bands.", "With spin–orbit coupling a gap in r²SCAN is usually too narrow, unless the bands are inverted, so it needn't be nearer the real one than the gap without."], "caution": "Some of these results are doubtful; see the notes after them.", "structure": {"cell": {"a": 10.13, "b": 5.814, "c": 5.851, "beta": 125.19}, "sites": [["K", "2a", 0, 0, 0], ["Am", "2a", 0.4491, 0, 0.4261], ["Hf", "2a", 0.7539, 0, 0.2586], ["Zr", "2a", 0.2516, 0, 0.7474], ["O", "2a", 0.0128, 0, 0.4764], ["O", "2a", 0.5162, 0, 0.1061], ["O", "4b", 0.2519, 0.2422, 0.0164], ["O", "4b", 0.3046, 0.2338, 0.5406]], "relaxed_in": "r²SCAN", "starting_structure": "a guess, made by putting other elements into another crystal's structure, with its cell estimated from like compounds, by learned potentials and a fit to DFT's volumes"}, "values": {"magnetic_order": "ferromagnetic", "kind_of_order_is_decided_in_this_method": true, "net_moment_μB_per_formula_unit": 6.0, "magnetisation_T": 0.5, "site_moments_μB": {"Am": 5.44}, "with_spin_orbit": {"sizes_of_spin_moments_μB": {"Am": 5.26}, "net_spin_moment_μB_per_formula_unit": 5.85}, "without_it_on_the_same_k_points": {"sizes_of_spin_moments_μB": {"Am": 5.44}, "net_spin_moment_μB_per_formula_unit": 6.0}, "list_of_orders": [{"order": "parallel spins", "energy_meV_per_magnetic_atom": 0}, {"order": "spins opposed in none of the Am–Am pairs at 5.81 Å and 3/10 at 5.84 Å", "energy_meV_per_magnetic_atom": 1.2}, {"order": "spins opposed in none of the Am–Am pairs at 5.81 Å and 3/5 at 5.84 Å", "energy_meV_per_magnetic_atom": 2.4}, {"order": "spins opposed in all of the Am–Am pairs at 5.81 Å and 2/5 at 5.84 Å", "energy_meV_per_magnetic_atom": 3.2}]}, "ground_state": {"method": "r²SCAN", "program": "dft", "energy_above_hull_meV_per_atom": 67}, "notes_on_the_results": {"notes": ["By their coarse meshes of k-points, the list's energies can be several meV off.", "The crystal's relaxation began in space group F-43m with 10 atoms in the primitive cell, and didn't keep that symmetry.", "The pairs that O bridges at over 140° are Am–O–Am at 5.81 Å (159°).", "This is the lowest state found from 28 collinear starts. The list's distances and energies, per Am, are from rougher runs with fewer k-points, on one structure close to the final one. With the two compared states relaxed and with the full k-points, the best other state (spins opposed in none of the pairs at 5.81 Å and 3/5 at 5.84 Å) lies 2.4 meV per Am higher. The list leaves out further states, from +5.0 up.", "The starting structure's symmetry leaves electrons in a partly filled degenerate level, so strains that split it were tried too, and led to this state.", "Spin–orbit coupling, which the search of orders leaves out, splits an f shell's levels by itself, so the real crystal may gain nothing by distorting."]}}